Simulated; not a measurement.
{"formula": "Ti4PTe5", "space_group": "C2/m", "property": "relaxed structure and formation energy", "method": {"name": "r²SCAN", "program": "dft", "known_error": "On compounds other than oxides and halides in our tests, it missed measured formation enthalpies by 0.06 eV per atom and volumes by 1.6% on average. Its competing phases and elements may have used any of our builds. Put on one zero, their energies agreed within 0.13 meV per atom in nine of ten, but about one magnetic run in fifty ended in another state."}, "notes": ["A learned potential took the relaxation's first steps, and DFT finished it. No distortion of lower symmetry was looked for, except any that an order of spins or orbitals brings, so the crystal may be unstable against one.", "The values with spin–orbit coupling rest on a further run, with no atom moved. All the others leave it out.", "The hull is built from a list of measured and predicted phases of these elements, in the same method. Most of those were relaxed by a learned potential and then loosely by DFT, which in a few left the potential's cell as it was.", "In our tests the cohesive energies of 22 transition metals missed by 0.4 eV per atom on average, and a compound carries its elements' errors in proportion.", "The states at the Fermi level are averaged over about 0.1 eV.", "A label such as Ti1 counts that element's sites, in the structure's order.", "Our list of phases has no other structure of this formula, so none was compared."], "values": {"formation_energy_eV_per_atom": -0.896, "energy_above_hull_meV_per_atom": 50, "cohesive_energy_eV_per_atom": 4.24, "band_gap_eV": 0.0, "states_at_fermi_level_per_eV_per_atom": 0.44, "unenhanced_sommerfeld_coefficient_mJ_per_K2_per_mol_of_atoms": 1.03, "density_g_per_cm3": 6.02, "volume_Å3_per_atom": 23.73, "magnetic_order": "none", "formation_energy_with_spin_orbit_eV_per_atom": -0.893, "band_gap_with_spin_orbit_eV": 0.0, "states_at_fermi_level_with_spin_orbit_per_eV_per_atom": 0.44, "dimensions_of_bonding": 3, "is_polar": false, "nearest_neighbours_Å": {"Ti–P": 2.4, "Ti–Te": 2.74}, "neighbours": {"Ti1": "1 P at 2.40 Å, 5 Te (2 at 2.74, 2 at 2.76 and 1 at 3.04 Å) and 4 Ti at 3.45 Å [TiPTe₅ octahedron, uneven bonds, angles 82 to 98°]", "Ti2": "2 P at 2.48 Å (96° apart), 4 Te (1 at 2.74, 1 at 2.81 and 2 at 2.89 Å) and 5 Ti (1 at 3.31 and 4 at 3.45 Å) [TiP₂Te₄ octahedron, angles 79 to 96°]", "P": "6 Ti (2 at 2.40 and 4 at 2.48 Å)", "Te1": "4 Ti at 2.89 Å", "Te2": "4 Ti (2 at 2.76, 1 at 2.81 and 1 at 3.04 Å)", "Te3": "3 Ti at 2.74 Å"}, "lowest_mixture_of_other_formulas": [{"formula": "Ti5Te8", "space_group": "C2/m", "share_of_atoms": 0.542, "formation_energy_eV_per_atom": -0.856, "structure_is_from": "the Materials Project"}, {"formula": "Ti2PTe2", "space_group": "R-3m", "share_of_atoms": 0.417, "formation_energy_eV_per_atom": -1.031, "structure_is_from": "the Materials Project"}, {"formula": "Ti3P2", "space_group": "Pnma", "share_of_atoms": 0.042, "formation_energy_eV_per_atom": -1.274, "structure_is_by_analogy": true}], "energy_above_that_mixture_meV_per_atom": 50}, "structure": {"cell": {"a": 16.902, "b": 3.699, "c": 7.767, "beta": 102.26}, "sites": [["Ti", "4i", 0.145, 0, 0.072], ["Ti", "4i", 0.498, 0, 0.2124], ["P", "2a", 0, 0, 0], ["Te", "2c", 0, 0, 0.5], ["Te", "4i", 0.3287, 0, 0.1736], ["Te", "4i", 0.3376, 0, 0.6631]], "relaxed_in": "r²SCAN", "before_relaxation": {"source": "a calculated one from the Alexandria database", "space_group": "C2/m", "cell": {"a": 16.842, "b": 3.683, "c": 7.756, "beta": 102.29}, "sites": [["Ti", "4i", 0.1456, 0, 0.0713], ["Ti", "4i", 0.4979, 0, 0.212], ["P", "2a", 0, 0, 0], ["Te", "2c", 0, 0, 0.5], ["Te", "4i", 0.3276, 0, 0.1774], ["Te", "4i", 0.3364, 0, 0.66]]}}, "notes_on_the_results": {"notes": ["Through its 1 P and 5 Te, Ti1 shares edges with 8 Ti, and corners with 2 Ti (Ti–P/Te–Ti 171 to 180°). Through its 2 P and 4 Te, Ti2 shares edges with 8 Ti, and corners with 5 Ti (Ti–P/Te–Ti 171 to 180°).", "The formation energy is relative to ω-Ti (lower in r²SCAN than its usual form), black P (measured enthalpies usually start from red P or else from white P, which lies higher) and trigonal Te.", "No lower state came from starting with parallel or opposed spins."]}, "run_times": {"relaxation_and_ground_state": ["The learned potential PET-MAD, first guess at the structure, which DFT may not use (10 atoms): 16 s on 4 vCPUs (AMD EPYC).", "r²SCAN single point, 2 runs (10 atoms): 16 s (192 k-points, light settings) and 19 s (36 k-points, spin-polarised) on 4 vCPUs (AMD EPYC).", "r²SCAN single point, 9 runs: from 10 s (10 atoms, 192 k-points, spin-polarised, light settings) to 20 s (20 atoms, 96 k-points, spin-polarised, light settings) on 16 vCPUs (AMD EPYC), summing to 2.2 min.", "r²SCAN relaxation (10 atoms, 160 k-points, 5 steps): 11 s on 16 vCPUs (AMD EPYC).", "r²SCAN single point with band energies (10 atoms, 192 k-points, bands at 282 k-points): 17 s on 16 vCPUs (AMD EPYC).", "r²SCAN single point with density of states (10 atoms, 96 k-points, 768-point k-mesh for the density of states): 14 s on 16 vCPUs (AMD EPYC).", "r²SCAN+SOC single point with density of states (10 atoms, 96 k-points, 768-point k-mesh for the density of states): 67 s on 16 vCPUs (AMD EPYC).", "Together these used 68 vCPU-minutes."]}}